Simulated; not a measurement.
{"formula": "TbAl2Ge2", "space_group": "P-3m1", "property": "orbital make-up of the electronic states", "method": {"name": "r²SCAN, with Löwdin's projections of the states", "program": "our DFT code", "known_error": "In our tests on 61 crystals, our DFT code and VASP agreed within 0.05 eV on a centre and 1 point on a share nine times in ten, but another choice of orbitals often changes a share by 10 to 60% of itself, and typically moves a centre by 0.1 eV, or by 0.3 for an early metal's d and 0.7 for a metal's p."}, "notes": ["Our DFT code projects the states on free atoms' orbitals, made orthogonal by Löwdin's method, and our own script averages over energy, so counts and shares are approximate.", "A shell's centre is the mean energy of the middle 80% of its filled states, over all its element's atoms, and its marks are the means around their 10% and 90% points. Its count includes its share of the bonds, so a formally empty shell has one too.", "Energies are from the Fermi level, and states are counted down to −17 eV. A shell may have gaps between its marks, so its centre is a mean and needn't be a level. Weight in a distant band can pull a mark far out, and the centre too.", "Densities of states are of both spins, and are converged to about 5%, except beside narrow peaks and in dips. Those at the Fermi level are averaged over about 0.1 eV, so beside a steep edge they take in its tail.", "The rest of the states lies in shells that aren't named, such as most elements' outer s, or in no orbital, as between the atoms. Most metals' empty p shells aren't projected on, so their neighbours' counts and shares take in part of that weight.", "The d shell of Tb is wide enough to take in part of the neighbours' states, so its weight in the filled states and at the Fermi level can be too high.", "The remaining notes are on the crystal's structure and ground state.", "Tb is calculated as trivalent, with its 4f electrons held in the core, so their moment and levels are left out. Its PAW file is pslibrary's, regenerated with an added f projector that was set by agreement with VASP."], "structure": {"cell": {"a": 4.237, "c": 6.667}, "sites": [["Tb", "1a", 0, 0, 0], ["Al", "2d", "1/3", "2/3", 0.3569], ["Ge", "2d", "1/3", "2/3", 0.7397]], "relaxed_in": "r²SCAN", "starting_structure": "a measured one from the Crystallography Open Database"}, "values": {"filled_shells": {"Tb 5d": {"electrons_per_atom": 2.2, "centre_eV": -3.11, "lower_mark_eV": -8.0, "upper_mark_eV": -0.4}, "Al 3p": {"electrons_per_atom": 1.8, "centre_eV": -5.21, "lower_mark_eV": -10.5, "upper_mark_eV": -1.9}, "Ge 4s": {"electrons_per_atom": 1.2, "centre_eV": -9.65, "lower_mark_eV": -11.4, "upper_mark_eV": -4.8}, "Ge 4p": {"electrons_per_atom": 3.2, "centre_eV": -3.7, "lower_mark_eV": -6.4, "upper_mark_eV": -1.7}}, "states_at_the_fermi_level_per_eV_per_atom": 0.29, "mean_states_per_eV_per_atom_in_ranges_from_the_fermi_level": {"−1.5 to 0 eV": 0.18, "−0.3 to 0 eV": 0.27, "0 to 0.3 eV": 0.35, "0 to 1.5 eV": 0.44}, "shares_at_the_fermi_level_percent": {"Tb 5d": 45, "Al 3p": 17, "Ge 4p": 14, "Ge 4s": 5, "the rest": 19}, "states_at_the_fermi_level_per_eV_per_atom_of_its_element": {"Tb 5d": 0.65, "Al 3p": 0.12, "Ge 4s": 0.036, "Ge 4p": 0.1}}, "ground_state": {"method": "r²SCAN", "program": "our DFT code", "energy_above_hull_meV_per_atom": 0, "magnetic_order_without_4f_moments": "none"}, "notes_on_the_results": {"notes": ["Within 1.5 eV of the Fermi level the density of states, per eV and atom and averaged over about 0.1 eV, is highest (0.64) at the upper end of that range. Within 1.5 eV of the Fermi level it is lowest (0.11) at −1.25 eV."]}, "run_times": {"this_property": ["Our DFT code, r²SCAN single point with density of states (5 atoms, 600 k-points, 3,240-point k-mesh for the density of states): 19 s on 4 vCPUs (AMD EPYC)."]}}